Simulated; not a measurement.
{"property": "hyperfine couplings of a paramagnetic defect, as ESR and ENDOR would see them", "host": "4H-SiC", "formula": "SiC", "defect": "S on a site of C next to S on a site of C", "symbol": "S_C–S_C", "charge": 1, "spin_S": "1/2", "lies_on": "the hexagonal site of C and the quasi-cubic site of C", "method": "Every coupling is calculated by DFT, and not measured, in the plane-wave PAW program VASP 6.6.1 (a patched build), with the tensors as in Szász, Hornos, Marsman and Gali (Phys. Rev. B 88, 075202). Each is under its method's name: the screened hybrid HSE06; DD-PBE0, an unscreened hybrid with a share of 1/ε∞ = 0.151 of exact exchange (with ε∞ from r²SCAN in our DFT code); the meta-GGA r²SCAN; or the GGA PBEsol. With less exact exchange a trapped carrier tends to spread further. The cell has 160 sites, on r²SCAN's lattice from our DFT code, with the Γ point alone, a cutoff of 400 eV and the PAW files C, S_GW and Si_GW. The starting structure and the spin came from an earlier search over sites, shapes and spins, in r²SCAN and HSE06 in our DFT code. HSE06 relaxed it at that spin, aiming at forces under 0.05 eV/Å. Each method was then made self-consistent at that one structure and spin, from HSE06's orbitals. To show the one k-point's error, which is probably smaller in the hybrids, PBEsol was also run on a 2×2×2 Monkhorst–Pack mesh. The contact term includes VASP's perturbative term for the core's polarisation at C, which VASP finds with a GGA's potential in every method. It leaves out the frozen core's polarisation at S and Si. The calculation is scalar-relativistic, with no spin–orbit coupling, and so has no g shift and no orbital term. It has no vibrations either. Nuclear spins, moments and abundances are from EasySpin's table, after Stone (IAEA INDC(NDS)-0658 and 0650).", "lab_check": "For nuclei other than transition-metal guests' own, the method passed its check against 73 measured couplings of 45 centres: HSE06's median error in a coupling's size was 7%, with 65 within 30%. DD-PBE0's was 7%, r²SCAN's 10% and PBEsol's 19%. HSE06's median error in 16 measured quadrupole couplings' sizes was 8%, and 58 of 71 centres had the point group of their source's model. Signs weren't checked, and many of the measured values were read from abstracts or from others' tables. Another 8 measured centres have no finished calculation.", "known_error": "In tests in HSE06 on a few centres, the largest coupling of the atom with the most spin changed by up to 7% in a cell twice as large (5 centres, in SiC, AlN, Si₃N₄ and HfO₂), by up to 3% with a higher cutoff and finer grids (9 centres), and by under 1% when relaxed further (10). In the first two of those tests, weaker couplings changed by up to 11% and 6%. All of those were at the Γ point. For five more centres in smaller cells of InGaZnO₄, In₂O₃ and ZnO, three of them at a mean-value point, the higher cutoff and finer grids changed none by over 4%. In narrower gaps the spin reaches further, and the errors are larger: for Se⁺ in Si, in PBEsol, 512 sites on a mesh changed the nearest Si's coupling by about 20%, and a weaker one by over a factor of two. Each PAW file was tested on a few small radicals or free ions, against all-electron X2C in PySCF in the same functional, with the coupling's operator by our own code. Each isotope below has VASP's error in a for the worst test with s-like spin, and for the worst with pure p or d spin, whose a comes from polarisation alone, where there was such a test. Those errors are percentages of the all-electron HSE06 value, and a positive one lies on the side away from zero. With p or d spin, much of r²SCAN's and PBEsol's difference from HSE06 in a is this error in the core's treatment, so b and the atoms' spins compare the functionals more fairly. The field gradients weren't tested in that way. Quadrupole couplings of B, Zn, Ga, Ge and In may be somewhat off. Searching 61 defects again, with three times the random moves, found a lower state at 7 of their 183 stable charges (4%).", "definitions": "Couplings are for H = S·A·I, with the state's whole spin S, and include the sign of the isotope's magnetic moment. The isotropic part a is the contact term. The axial part b is half of the dipolar principal value of largest size, so an axial tensor has a + 2b along its axis and a − b across it. At g = 2, 28.0 MHz splits a line by 1 mT. Vzz is the electric field gradient's principal value of largest size, and η is |Vxx − Vyy|/|Vzz|. In the methods other than HSE06, b and Vzz are from the principal values whose axes lie nearest to HSE06's. An atom's spin is the net spin, in electrons, of all the space that is nearer to it than to any other atom, so a vacancy's is shared among its neighbours. The parts by angular momentum are those within its PAW sphere, which misses much of a diffuse orbital and can take in some of a neighbour's. Places are in Å from the defect's middle. They and the axes are in the Cartesian frame of the primitive cell below. A small v is a vacancy.", "structure_in_HSE06": {"in_words": "One S lies on a 4-fold site of C, with 4 Si at 2.17 to 2.55 Å. One S lies on a 4-fold site of C, with 4 Si at 2.12 to 2.29 Å. Those two atoms are 3.03 Å apart. Of the host's other atoms, these have drawn together: Si–Si from 3.08 to 2.43 Å and Si–Si from 3.08 to 2.45 Å.", "atoms_as_element_x_y_z_spin": ["S 0.01 -0.81 -1.28 0.00", "S -0.01 0.81 1.28 0.02", "Si 0.00 1.66 -0.66 0.00", "Si 1.75 -1.90 -0.59 0.01", "Si -1.74 -1.90 -0.59 0.01", "Si -1.76 1.91 1.96 0.02", "Si 0.00 -0.89 -3.46 0.00", "Si 1.76 1.90 1.96 0.02", "Si 0.00 -1.35 2.04 0.25"]}, "spin_on_all_atoms_by_element": {"HSE06": {"C": 0.29, "S": 0.02, "Si": 0.69}, "DD-PBE0": {"C": 0.29, "S": 0.02, "Si": 0.69}, "r²SCAN": {"C": 0.3, "S": 0.02, "Si": 0.68}, "PBEsol": {"C": 0.31, "S": 0.02, "Si": 0.67}, "PBEsol on the mesh": {"C": 0.32, "S": 0.02, "Si": 0.66}}, "isotopes": {"³³S": {"I": "3/2", "γ/2π_MHz/T": 3.272, "Q_barn": -0.0678, "natural_abundance_percent": 0.76, "tests_on_radicals": {"with s-like spin": {"all_electron_a_in_HSE06_MHz": 230, "VASP's_error_percent": {"HSE06": 1, "r²SCAN": -3, "PBEsol": 3}}, "with pure p spin": {"all_electron_a_in_HSE06_MHz": 34.3, "VASP's_error_percent": {"HSE06": -1, "r²SCAN": -18, "PBEsol": 18}}, "VASP's_error_in_b_in_HSE06_percent": 0}}, "²⁹Si": {"I": "1/2", "γ/2π_MHz/T": -8.465, "natural_abundance_percent": 4.6832, "tests_on_radicals": {"with s-like spin": {"all_electron_a_in_HSE06_MHz": -416, "VASP's_error_percent": {"HSE06": 1, "r²SCAN": -5, "PBEsol": 2}}, "with pure p spin": {"all_electron_a_in_HSE06_MHz": -145, "VASP's_error_percent": {"HSE06": 3, "r²SCAN": -15, "PBEsol": 8}}, "VASP's_error_in_b_in_HSE06_percent": -1}}, "¹³C": {"I": "1/2", "γ/2π_MHz/T": 10.708, "natural_abundance_percent": 1.07, "tests_on_radicals": {"with s-like spin": {"all_electron_a_in_HSE06_MHz": 288, "VASP's_error_percent": {"HSE06": 1, "r²SCAN": 9, "PBEsol": 5}}, "with pure p spin": {"all_electron_a_in_HSE06_MHz": 83.2, "VASP's_error_percent": {"HSE06": 5, "r²SCAN": 40, "PBEsol": 19}}, "VASP's_error_in_b_in_HSE06_percent": 3}}}, "about_the_shells": "No symmetry was imposed on the runs. The approximate point group has those of the crystal's operations that keep the nearby atoms within 0.07 Å (0.2 Å in a flexible network, if its bonds match), and the main spins and their couplings within 15%, in HSE06 or on a mesh if one was run. Spins and tensors are averaged over it, since the supercell and its k-point often have less symmetry than the defect. Where they split like nuclei by more than that, the group found is too low. A shell is the nuclei of one element that lie about as far from the defect's middle and whose principal values match within about 5% of the largest, by symmetry or by chance. Its values are their mean, and its place, neighbours and axis are those of one of them. Only the defect's own atoms, those with the most spin and the most strongly coupled are given, and none that lies nearly as close to the defect's image in the next cell. The values are for one frozen structure, whose spin can be gathered on fewer atoms than ESR finds. A real centre that hops or tunnels between like distortions shows their average, and one on another of the host's sites may differ.", "approximate_point_group": "Cs", "shells": [{"nucleus": "³³S", "count": 1, "role": "the defect's own", "place_Å": "-0.01 0.81 1.28", "from_the_nearest_atom_with_the_most_spin_Å": 2.29, "neighbours": "4 Si at 2.12 to 2.29 Å", "spin_on_each_atom": {"HSE06": 0.019, "DD-PBE0": 0.019, "r²SCAN": 0.018, "PBEsol": 0.019, "PBEsol on the mesh": 0.016}, "spin_in_its_sphere_in_HSE06": {"s": 0.008, "p": 0.005, "d": 0.002}, "isotropic_a_MHz": {"HSE06": 46.8, "DD-PBE0": 47.0, "r²SCAN": 44.0, "PBEsol": 46.4, "PBEsol on the mesh": 42.3}, "axial_b_MHz": {"HSE06": 0.99, "DD-PBE0": 0.99, "r²SCAN": 0.93, "PBEsol": 1.03, "PBEsol on the mesh": 0.86}, "principal_values_in_HSE06_MHz": [48.8, 45.9, 45.8], "axis_of_b_in_HSE06": "0.00 -0.54 0.84", "quadrupole_coupling_eQVzz/h_MHz": {"HSE06": 4.04, "DD-PBE0": 4.14, "r²SCAN": 4.22, "PBEsol": 4.23, "PBEsol on the mesh": 4.08}, "η_in_HSE06": 0.06}, {"nucleus": "³³S", "count": 1, "role": "the defect's own", "place_Å": "0.01 -0.81 -1.28", "from_the_nearest_atom_with_the_most_spin_Å": 3.36, "neighbours": "4 Si at 2.17 to 2.55 Å", "spin_on_each_atom": {"HSE06": 0.002, "DD-PBE0": 0.002, "r²SCAN": 0.002, "PBEsol": 0.002, "PBEsol on the mesh": 0.002}, "spin_in_its_sphere_in_HSE06": {"s": 0.001}, "isotropic_a_MHz": {"PBEsol": 4.93, "PBEsol on the mesh": 7.13}, "axial_b_MHz": {"HSE06": 0.1, "DD-PBE0": 0.1, "r²SCAN": 0.11, "PBEsol": 0.12, "PBEsol on the mesh": 0.05}, "principal_values_in_HSE06_MHz": [4.76, 4.53, 4.42], "axis_of_b_in_HSE06": "0.00 1.00 -0.03", "quadrupole_coupling_eQVzz/h_MHz": {"HSE06": 10.9, "DD-PBE0": 10.7, "r²SCAN": 10.4, "PBEsol": 9.89, "PBEsol on the mesh": 9.62}, "η_in_HSE06": 0.01}, {"nucleus": "²⁹Si", "count": 1, "role": "the one with the most spin in HSE06", "place_Å": "0.00 -1.35 2.04", "neighbours": "3 C at 1.84 to 1.86 Å and 1 S at 2.29 Å", "spin_on_each_atom": {"HSE06": 0.249, "DD-PBE0": 0.234, "r²SCAN": 0.251, "PBEsol": 0.19, "PBEsol on the mesh": 0.188}, "spin_in_its_sphere_in_HSE06": {"s": 0.01, "p": 0.089, "d": 0.018}, "isotropic_a_MHz": {"HSE06": -80.6, "DD-PBE0": -73.7, "r²SCAN": -91.4, "PBEsol": -63.2, "PBEsol on the mesh": -68.8}, "axial_b_MHz": {"HSE06": -31.4, "DD-PBE0": -29.7, "r²SCAN": -31.3, "PBEsol": -24.3, "PBEsol on the mesh": -23.7}, "principal_values_in_HSE06_MHz": [-143, -49.2, -49.2], "axis_of_b_in_HSE06": "0.00 0.95 -0.31"}, {"nucleus": "¹³C", "count": 1, "place_Å": "0.00 -0.89 3.82", "from_the_nearest_atom_with_the_most_spin_Å": 1.84, "neighbours": "4 Si at 1.84 to 1.89 Å", "spin_on_each_atom": {"HSE06": 0.032, "DD-PBE0": 0.031, "r²SCAN": 0.031, "PBEsol": 0.029, "PBEsol on the mesh": 0.029}, "spin_in_its_sphere_in_HSE06": {"s": 0.005, "p": 0.003}, "isotropic_a_MHz": {"HSE06": 40.2, "DD-PBE0": 38.8, "r²SCAN": 43.2, "PBEsol": 34.1, "PBEsol on the mesh": 35.0}, "core's_part_of_a_in_HSE06_MHz": 0.39, "axial_b_MHz": {"HSE06": 1.32, "DD-PBE0": 1.27, "r²SCAN": 1.4, "PBEsol": 1.18, "PBEsol on the mesh": 1.27}, "principal_values_in_HSE06_MHz": [42.8, 39.1, 38.7], "axis_of_b_in_HSE06": "0.00 0.82 0.57"}, {"nucleus": "¹³C", "count": 2, "place_Å": "-1.61 -1.83 1.25", "from_the_nearest_atom_with_the_most_spin_Å": 1.86, "neighbours": "4 Si at 1.84 to 1.89 Å", "spin_on_each_atom": {"HSE06": 0.027, "DD-PBE0": 0.026, "r²SCAN": 0.027, "PBEsol": 0.024, "PBEsol on the mesh": 0.025}, "spin_in_its_sphere_in_HSE06": {"s": 0.004, "p": 0.003}, "isotropic_a_MHz": {"HSE06": 26.2, "DD-PBE0": 24.8, "r²SCAN": 29.6, "PBEsol": 20.7, "PBEsol on the mesh": 20.8}, "core's_part_of_a_in_HSE06_MHz": 0.04, "axial_b_MHz": {"HSE06": 1.44, "DD-PBE0": 1.4, "r²SCAN": 1.53, "PBEsol": 1.27, "PBEsol on the mesh": 1.31}, "principal_values_in_HSE06_MHz": [29.1, 25.0, 24.6], "axis_of_b_in_HSE06": "0.63 -0.44 0.64"}, {"nucleus": "¹³C", "count": 2, "place_Å": "3.08 -0.89 3.76", "from_the_nearest_atom_with_the_most_spin_Å": 3.56, "neighbours": "4 Si at 1.88 to 1.89 Å", "spin_on_each_atom": {"HSE06": 0.005, "DD-PBE0": 0.005, "r²SCAN": 0.005, "PBEsol": 0.006, "PBEsol on the mesh": 0.006}, "spin_in_its_sphere_in_HSE06": {"s": 0.004}, "isotropic_a_MHz": {"HSE06": 26.2, "DD-PBE0": 27.5, "r²SCAN": 25.5, "PBEsol": 31.3, "PBEsol on the mesh": 31.3}, "core's_part_of_a_in_HSE06_MHz": 0.71, "axial_b_MHz": {"HSE06": 0.24, "DD-PBE0": 0.23, "r²SCAN": 0.24, "PBEsol": 0.19, "PBEsol on the mesh": 0.23}, "principal_values_in_HSE06_MHz": [26.7, 26.0, 25.9], "axis_of_b_in_HSE06": "0.88 0.31 0.37"}, {"nucleus": "²⁹Si", "count": 2, "place_Å": "-1.54 -3.60 1.90", "from_the_nearest_atom_with_the_most_spin_Å": 2.73, "neighbours": "4 C at 1.88 to 1.89 Å", "spin_on_each_atom": {"HSE06": 0.054, "DD-PBE0": 0.052, "r²SCAN": 0.053, "PBEsol": 0.045, "PBEsol on the mesh": 0.043}, "spin_in_its_sphere_in_HSE06": {"s": 0.003, "p": 0.004, "d": 0.011}, "isotropic_a_MHz": {"PBEsol": -23.8, "PBEsol on the mesh": -15.9}, "axial_b_MHz": {"HSE06": -1.4, "DD-PBE0": -1.4, "r²SCAN": -1.2, "PBEsol": -1.35, "PBEsol on the mesh": -1.34}, "principal_values_in_HSE06_MHz": [-24.7, -20.7, -20.4], "axis_of_b_in_HSE06": "0.84 0.37 0.40"}, {"nucleus": "²⁹Si", "count": 1, "place_Å": "0.00 -2.69 4.39", "from_the_nearest_atom_with_the_most_spin_Å": 2.71, "neighbours": "4 C at 1.88 to 1.89 Å", "spin_on_each_atom": {"HSE06": 0.055, "DD-PBE0": 0.053, "r²SCAN": 0.054, "PBEsol": 0.046, "PBEsol on the mesh": 0.045}, "spin_in_its_sphere_in_HSE06": {"s": -0.001, "p": 0.002, "d": 0.013}, "isotropic_a_MHz": {"PBEsol": 2.5, "PBEsol on the mesh": -0.8}, "axial_b_MHz": {"HSE06": -1.64, "DD-PBE0": -1.64, "r²SCAN": -1.56, "PBEsol": -1.56, "PBEsol on the mesh": -1.55}, "principal_values_in_HSE06_MHz": [8.02, 8.01, 3.1], "axis_of_b_in_HSE06": "0.00 -0.01 1.00"}], "agreement_between_methods": {"about": "Each is against HSE06. The overlap is 1 − Σ|s − s′|/Σ(|s| + |s′|) over all atoms, and is 1 where their spins are the same. The counts and the mean are over the shells above that have a principal value of 5 MHz or more in HSE06, and the mean is of the changes' sizes, in the principal value whose axis lies nearest to that of HSE06's largest.", "DD-PBE0": {"overlap_of_the_atoms'_spins": 0.97, "shells_with_the_same_sign_of_a": "7 of 7", "same_strongest_shell": true, "mean_change_in_the_largest_principal_value_percent": 4}, "r²SCAN": {"overlap_of_the_atoms'_spins": 0.99, "shells_with_the_same_sign_of_a": "7 of 7", "same_strongest_shell": true, "mean_change_in_the_largest_principal_value_percent": 8}, "PBEsol": {"overlap_of_the_atoms'_spins": 0.89, "shells_with_the_same_sign_of_a": "7 of 7", "same_strongest_shell": true, "mean_change_in_the_largest_principal_value_percent": 19}}, "host_crystal": {"space_group": "P6_3mc", "primitive_cell_Å": ["3.0779 0.0000 0.0000", "-1.5390 2.6655 0.0000", "0.0000 0.0000 10.0772"], "supercell_matrix": [[0, 4, 0], [2, -1, -1], [-5, -2, 0]], "nearest_image_Å": 12.3}, "run_times": ["a rough start in PBEsol or PBEsol+U, an HSE06 relaxation, and the couplings in HSE06 and then in the three other methods, and in PBEsol on a mesh, in VASP (160 atoms): 3,656 s on 16 vCPUs (AMD EPYC)."]}